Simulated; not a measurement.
{"formula": "Pd8GeP2", "space_group": "C2/m", "property": "relaxed structure and formation energy", "method": {"name": "r²SCAN", "program": "dft", "known_error": "On alloys and other crystals with few anions or none in our tests, it missed measured formation enthalpies by 0.05 eV per atom and volumes by 1.5% on average. Its competing phases and elements may have used any of our builds. Put on one zero, their energies agreed within 0.13 meV per atom in nine of ten, but about one magnetic run in fifty ended in another state."}, "notes": ["A learned potential took the relaxation's first steps, and DFT finished it. No distortion of lower symmetry was looked for, except any that an order of spins or orbitals brings, so the crystal may be unstable against one.", "The hull is built from a list of measured and predicted phases of these elements, in the same method. Most of those were relaxed by a learned potential and then loosely by DFT, which in a few left the potential's cell as it was.", "In our tests the cohesive energies of 22 transition metals missed by 0.4 eV per atom on average, and a compound carries its elements' errors in proportion.", "The states at the Fermi level are averaged over about 0.1 eV.", "A label such as Pd1 counts that element's sites, in the structure's order.", "The formation energy is relative to fcc Pd (ferromagnetic in r²SCAN, unlike the real metal; the moments lower that metal by about 10 meV per Pd atom), diamond Ge and black P (measured enthalpies usually start from red P or else from white P, which lies higher).", "Our list of phases has no other structure of this formula, so none was compared."], "values": {"formation_energy_eV_per_atom": -0.472, "energy_above_hull_meV_per_atom": 41, "cohesive_energy_eV_per_atom": 4.42, "band_gap_eV": 0.0, "states_at_fermi_level_per_eV_per_atom": 0.37, "unenhanced_sommerfeld_coefficient_mJ_per_K2_per_mol_of_atoms": 0.86, "density_g_per_cm3": 10.17, "volume_Å3_per_atom": 14.64, "magnetic_order": "none", "dimensions_of_bonding": 3, "is_polar": false, "nearest_neighbours_Å": {"Pd–P": 2.28, "Pd–Ge": 2.51}, "neighbours": {"Pd1": "2 P at 2.45 Å, 1 Ge at 2.59 Å and 9 Pd at 2.79 to 3.11 Å", "Pd2": "3 P (1 at 2.31 and 2 at 2.65 Å), 1 Ge at 2.65 Å and 8 Pd (1 at 2.79, 6 at 2.82 and 1 at 2.99 Å)", "Pd3": "3 P (1 at 2.28 and 2 at 2.80 Å) and 8 Pd at 2.82 to 2.99 Å", "Pd4": "1 P at 2.32 Å, 2 Ge at 2.51 Å and 9 Pd at 2.80 to 3.13 Å", "Ge": "8 Pd (4 at 2.51, 2 at 2.59 and 2 at 2.65 Å) [distorted cube]", "P": "9 Pd at 2.28 to 2.80 Å"}, "lowest_mixture_of_other_formulas": [{"formula": "Pd3P", "space_group": "Pnma", "share_of_atoms": 0.727, "formation_energy_eV_per_atom": -0.509, "structure_is_from": "the Materials Project"}, {"formula": "Pd2Ge", "space_group": "P-62m", "share_of_atoms": 0.273, "formation_energy_eV_per_atom": -0.522, "structure_is_from": "the Materials Project"}], "energy_above_that_mixture_meV_per_atom": 41}, "structure": {"cell": {"a": 14.473, "b": 4.055, "c": 5.917, "beta": 111.95}, "sites": [["Pd", "4i", 0.0917, 0, 0.4699], ["Pd", "4i", 0.1795, 0, 0.9784], ["Pd", "4i", 0.3065, 0, 0.6802], ["Pd", "4i", 0.4644, 0, 0.2036], ["Ge", "2a", 0, 0, 0], ["P", "4i", 0.3267, 0, 0.3154]], "relaxed_in": "r²SCAN", "before_relaxation": {"source": "a calculated one from the Alexandria database", "space_group": "C2/m", "cell": {"a": 14.534, "b": 4.06, "c": 6.002, "beta": 111.63}, "sites": [["Pd", "4i", 0.0923, 0, 0.4728], ["Pd", "4i", 0.1791, 0, 0.9768], ["Pd", "4i", 0.3063, 0, 0.6824], ["Pd", "4i", 0.4645, 0, 0.2064], ["Ge", "2a", 0, 0, 0], ["P", "4i", 0.3245, 0, 0.3156]]}}, "notes_on_the_results": {"notes": ["Through its 2 P, Pd1 shares edges with 2 Pd, and corners with 12 Pd (Pd–P–Pd 74 to 150°). Through their 3 P, Pd2 and Pd3 each share edges with 4 Pd, and corners with 16 Pd (Pd–P–Pd 66 to 150°). Through its 1 P, Pd4 shares corners with 8 Pd (Pd–P–Pd 69 to 134°). That count leaves out Ge.", "No lower state came from starting with parallel spins."]}, "run_times": {"relaxation_and_ground_state": ["The learned potential PET-MAD, first guess at the structure, which DFT may not use (11 atoms): 10 s on 4 vCPUs (AMD EPYC).", "r²SCAN single point, 2 runs (11 atoms): 14 s (243 k-points, light settings) and 15 s (60 k-points, spin-polarised) on 4 vCPUs (AMD EPYC).", "r²SCAN single point, 3 runs (11 atoms): from 11 s (243 k-points, spin-polarised, light settings) to 16 s (560 k-points) on 16 vCPUs (AMD EPYC), summing to 39 s.", "r²SCAN relaxation, 2 runs (11 atoms): 18 s (243 k-points, 6 steps) and 28 s (560 k-points, 5 steps) on 16 vCPUs (AMD EPYC).", "r²SCAN single point with band energies (11 atoms, 336 k-points, bands at 372 k-points): 16 s on 16 vCPUs (AMD EPYC).", "Together these used 30 vCPU-minutes."]}}